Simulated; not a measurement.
{"formula": "V2CAs", "space_group": "P6_3/mmc", "property": "relaxed structure and ground state", "method": {"name": "vdW-DF2", "program": "VASP 6.6.1", "in_general": "The crystal is relaxed with density functional theory in VASP, a plane-wave PAW code, using vdW-DF2, a nonlocal van der Waals functional, with spin. DFT starts from a learned potential's guess (PET-MAD or PET-OMat) where that lies near the starting structure, and from the starting structure too where the guess goes far. A few collinear magnetic orders are tried wherever a moment survives, and the relaxation keeps the starting symmetry unless such an order lowers it. All this is at 0 K, for perfectly ordered crystals, without zero-point energy, spin–orbit coupling or a Hubbard U. VASP gives the energies, forces and stresses, and our own optimiser moves the atoms and the cell, with the stress corrected for the finite cutoff."}, "structure": {"cell": {"a": 3.204, "c": 11.538}, "sites": [["V", "4f", "1/3", "2/3", 0.5896], ["C", "2a", 0, 0, 0], ["As", "2c", "1/3", "2/3", 0.25]], "relaxed_in": "vdW-DF2", "starting_structure": "a calculated one from the Materials Project", "before_relaxation": {"space_group": "P6_3/mmc", "cell": {"a": 3.114, "c": 11.252}, "sites": [["V", "4f", "1/3", "2/3", 0.5919], ["C", "2a", 0, 0, 0], ["As", "2c", "1/3", "2/3", 0.25]]}}, "values": {"volume_Å3_per_atom": 12.83, "density_g_per_cm3": 6.11, "formation_energy_eV_per_atom": -0.337, "band_gap_eV": 0.0, "magnetic_order": "none"}, "notes_on_the_results": {"notes": ["Relaxed V₂CAs: space group P6_3/mmc, 8 atoms in the primitive cell, 12.83 Å³ per atom, 6.11 g/cm³", "Neighbours: V has 3 C at 2.12 Å, 3 As at 2.62 Å and 9 V (3 at 2.77 and 6 at 3.20 Å) [VC₃As₃ octahedron, angles 75 to 98°]. C has 6 V at 2.12 Å. As has 6 V at 2.62 Å.", "Formation energy: −0.337 eV per atom, from bcc V (space group Im-3m), graphite (space group P6_3/mmc) and grey As (space group R-3m).", "Magnetism: no moments. No lower state came from starting with parallel or opposed spins.", "Band gap (vdW-DF2): none, so it is a metal. The density of states at the Fermi level, averaged over about 0.1 eV, is 0.71 per eV per atom."]}, "run_times": {"this_calculation": ["VASP, vdW-DF2 single point, 9 runs (8 atoms): from 39 s (300 k-points, light settings) to 79 s (300 k-points, spin-polarised, light settings) on 16 vCPUs, summing to 9.2 min.", "VASP, vdW-DF2 single point, 2 runs (16 atoms, 150 k-points, spin-polarised, light settings): 4.5 to 4.7 min each on 32 vCPUs (AMD EPYC).", "The learned potential PET-OMat, finite-difference Hessian to precondition DFT's relaxation (8 atoms): 9 s on 4 vCPUs (Intel Xeon).", "VASP, vdW-DF2 relaxation (8 atoms, 300 k-points, 4 steps): 2.6 min on 16 vCPUs (Intel Xeon).", "VASP, vdW-DF2 single point with band energies (8 atoms, 576 k-points, bands at 108 k-points): 2.0 min on 16 vCPUs (Intel Xeon).", "Together these used 8.6 vCPU-hours."]}}